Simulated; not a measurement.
{"material": "amorphous Ge₁₂Te₈₈", "family": "selector and phase-change alloys", "design": {"base": "Te", "second": "Ge", "second_percent": 12, "third": null, "third_percent": 0, "fourth": null, "fourth_percent": 0}, "nominal_atomic_percent": {"Ge": 12.0, "Te": 88.0}, "method": "One cell of this glass, which learned potentials quenched from the melt and DFT then relaxed. One cell's values scatter about the glass's. The melts were cooled under a load, which was chosen to bring six trial glasses near their measured densities. So fast a quench leaves more disorder than a real glass has, and the composition may really crystallise or unmix. The cells were relaxed in r²SCAN+rVV10 at one k-point, without spin, first by VASP and then more tightly by our DFT code, which moved this cell's atoms by up to 1.04 Å. The density, the neighbours, the spectrum and HSE06's levels are our DFT code's, of the cells as it left them. The moduli, the formation energy and any dielectric constant are VASP's, of the cells as VASP had left them. A cell counts as relaxed if no force is over 0.15 eV/Å. A learned potential proposes how the ions follow a strain or a field, and directions in which it slides are pinned. That can leave one cell's modulus a fifth too high. The moduli are Voigt's averages, an upper bound. Neighbours are counted within 0.4 Å of the sum of their covalent radii but not across four-membered rings, and their means are over the atoms. The mean bond length averages each kind of bond's median. The formation energy is from the elements' crystals and molecules, whose runs had their own cutoff and k-meshes, with no correction. The electrons' responses are plain r²SCAN's. The spectrum is our DFT code's, of independent electrons on a 2×2×2 mesh, with the empty bands raised by HSE06's shift. Tauc's line is fitted where α is 100,000 to 400,000 per cm. The index is at 1550 nm, from that spectrum alone. The index leaves out the defects' absorption, below the Tauc gap or under 0.25 eV in r²SCAN. A nearly gapless cell's index can be a fifth from the others'.", "check_against_measurements": {"summary": "Against measurements on chalcogenide films and glasses, this method's mean error, and its root-mean-square error in a change, were: density 3% low and 4% (32 cases, and 1 with no value); Young's modulus 14% low and 20% (32 cases); index 7% high and 11% (18 cases); dielectric constant κ 4% high and 24% (8 cases, and 2 with no value); Tauc gap 22% low and 29% (27 cases). Over amorphous materials of all sorts, they were 1% high and 2% for 50 bond lengths, and 1% high and 13% for 53 coordination numbers. Between like materials the Tauc gap did no better than predicting no change. There were too few cases to judge dielectric constant κ. No formation energy or thermal conductivity was compared. The check didn't have our DFT code's relaxation, spectra and levels, so the errors with those are untested.", "properties": {"density": {"bar": "met", "least_change_taken_as_resolved": "10%"}, "Young's modulus": {"bar": "missed, with an error in a change of 20%, against a bar of 13% and 44% for predicting no change", "least_change_taken_as_resolved": "22%"}, "refractive index": {"bar": "missed, with an error in a change of 11%, against a bar of 3.5% and 22% for predicting no change", "least_change_taken_as_resolved": "13%"}, "mean bond length": {"bar": "missed, with an error in a change of 2.7% among films, against a bar of 2% and 22% for predicting no change", "least_change_taken_as_resolved": "4%"}, "mean coordination number": {"bar": "missed, with an error in a change of 13% (15% among films), against a bar of 10% and 69% for predicting no change", "least_change_taken_as_resolved": "17%"}}, "failed": {"Tauc gap, between like materials": "an error in a change of 29%, against a bar of 9% and 24% for predicting no change"}}, "atoms_in_the_cell": {"Ge": 12, "Te": 88}, "density_g_per_cm3": 5.591, "youngs_modulus_gpa": null, "mean_coordination": 2.4, "mean_bond_length_angstrom": 2.756, "formation_energy_ev_per_atom": 0.098, "refractive_index": null, "tauc_gap_ev": 0.645, "bulk_modulus_gpa": null, "shear_modulus_gpa": null, "hse06_gap_between_levels_at_gamma_ev": null, "failures": ["It gave no response to a field. As VASP had left it, its gap in r²SCAN is under 0.25 eV, which is too narrow for a finite field."], "structure_from_the_learned_potential": {"cubic_cell_side_angstrom": 15.15, "positions_angstrom": {"Ge": [[11.205, 5.319, 6.86], [7.618, 14.091, 9.478], [2.462, 7.95, 9.24], [5.555, 6.027, 0.345], [5.428, 2.236, 1.318], [8.967, 7.124, 9.418], [7.669, 3.145, 4.189], [3.387, 6.39, 12.056], [10.286, 7.954, 12.969], [7.532, 4.127, 7.674], [6.727, 13.474, 1.68], [10.193, 14.909, 12.253]], "Te": [[4.584, 8.449, 10.719], [7.768, 6.203, 1.707], [4.178, 13.971, 1.868], [10.767, 6.761, 0.076], [3.739, 4.495, 9.985], [0.729, 7.152, 11.071], [5.079, 8.256, 4.078], [4.967, 8.569, 0.456], [11.819, 10.137, 12.712], [6.044, 1.992, 7.84], [2.183, 4.235, 14.337], [8.966, 12.783, 11.321], [10.975, 4.699, 4.314], [7.205, 11.563, 3.475], [1.999, 1.815, 6.707], [11.476, 0.065, 9.976], [6.054, 5.269, 13.063], [0.688, 7.77, 1.765], [4.071, 3.356, 5.676], [10.012, 3.643, 8.476], [11.322, 11.194, 8.765], [14.471, 13.102, 11.29], [4.02, 4.501, 1.83], [12.056, 7.52, 3.68], [13.718, 11.531, 7.437], [10.772, 6.18, 11.096], [11.881, 14.489, 5.008], [14.218, 8.959, 14.768], [1.907, 10.438, 8.449], [12.133, 14.039, 13.873], [8.007, 3.383, 1.533], [2.423, 8.803, 14.446], [11.074, 11.907, 4.583], [2.938, 5.897, 7.631], [13.301, 6.441, 14.002], [14.476, 14.172, 1.333], [8.455, 1.13, 13.671], [0.187, 11.593, 4.39], [8.236, 9.524, 10.243], [2.341, 1.223, 9.839], [5.164, 14.108, 12.131], [5.724, 8.282, 6.856], [6.662, 5.746, 9.533], [14.362, 7.958, 7.579], [9.87, 2.149, 5.042], [2.492, 7.23, 4.602], [4.416, 2.883, 13.126], [0.449, 4.157, 12.055], [2.586, 10.53, 12.06], [3.303, 11.065, 6.108], [0.571, 1.347, 0.584], [8.222, 0.19, 2.641], [11.338, 0.104, 1.16], [9.557, 8.726, 4.026], [14.894, 1.474, 13.005], [12.77, 9.353, 10.243], [10.334, 7.751, 7.247], [5.731, 1.36, 4.043], [11.979, 3.002, 13.221], [0.723, 12.267, 13.487], [7.001, 5.339, 5.409], [5.081, 11.675, 13.471], [12.021, 2.759, 0.913], [7.615, 10.275, 6.911], [8.565, 9.822, 1.562], [2.849, 14.185, 6.3], [7.602, 12.684, 14.536], [1.227, 13.821, 9.315], [10.524, 11.673, 0.546], [8.646, 13.776, 7.117], [1.01, 14.241, 4.003], [12.883, 2.405, 10.084], [14.77, 8.191, 4.837], [13.685, 14.333, 7.2], [2.575, 0.314, 12.583], [0.847, 4.082, 3.821], [9.298, 3.649, 12.77], [7.394, 1.431, 10.24], [5.165, 13.129, 9.435], [4.156, 11.264, 2.791], [14.044, 2.134, 3.975], [13.279, 2.236, 6.645], [5.945, 12.571, 6.487], [1.422, 10.838, 1.956], [13.75, 5.212, 7.529], [12.605, 11.184, 2.385], [14.825, 5.085, 1.413], [7.834, 8.729, 12.889]]}}, "structure_relaxed_by_dft": {"cubic_cell_side_angstrom": 15.317, "positions_angstrom": {"Ge": [[11.304, 5.302, 6.77], [7.96, 14.194, 9.586], [2.245, 8.175, 8.933], [5.558, 6.345, 0.25], [5.16, 2.539, 1.253], [9.113, 7.071, 9.504], [7.552, 3.115, 4.064], [2.745, 6.144, 11.776], [10.232, 7.772, 13.033], [7.666, 3.989, 7.685], [6.635, 13.506, 1.507], [10.627, 14.833, 12.217]], "Te": [[4.27, 8.214, 10.769], [7.868, 6.288, 1.481], [4.089, 13.963, 1.607], [10.888, 6.744, 0.031], [3.711, 4.614, 9.728], [0.464, 7.315, 10.649], [5.082, 8.508, 4.211], [4.953, 8.853, 0.398], [11.574, 10.043, 12.852], [6.153, 1.926, 8.158], [2.058, 4.27, 14.942], [9.297, 12.732, 11.306], [10.917, 4.656, 4.225], [7.228, 11.716, 3.398], [1.865, 2.095, 6.859], [12.114, 15.115, 9.916], [5.862, 5.344, 13.151], [0.681, 8.173, 1.892], [4.098, 3.378, 5.84], [10.201, 3.563, 8.357], [11.473, 11.347, 8.55], [14.316, 12.369, 12.344], [4.097, 4.954, 1.925], [12.153, 7.657, 3.491], [14.106, 11.845, 7.853], [10.866, 6.053, 11.178], [12.102, 14.737, 5.382], [14.4, 9.094, 14.943], [2.167, 10.834, 8.723], [12.531, 13.908, 13.961], [7.826, 3.452, 1.384], [2.328, 8.905, 14.581], [11.206, 12.178, 4.815], [3.045, 6.214, 7.271], [13.476, 6.604, 14.207], [14.658, 14.567, 1.587], [8.953, 0.633, 14.015], [0.01, 11.691, 4.697], [8.16, 9.367, 10.371], [2.599, 1.811, 9.622], [5.144, 14.023, 12.126], [5.8, 8.559, 6.948], [6.885, 5.704, 9.498], [14.334, 7.881, 7.805], [9.825, 2.166, 4.792], [2.426, 7.866, 4.803], [4.491, 3.002, 13.779], [0.527, 3.831, 12.572], [2.791, 10.257, 12.059], [3.406, 11.459, 6.295], [0.825, 1.432, 0.782], [7.965, 0.217, 2.4], [11.949, 0.296, 1.628], [9.737, 8.917, 3.984], [14.911, 1.25, 13.107], [12.587, 9.497, 10.335], [10.385, 7.708, 7.315], [5.753, 1.243, 4.17], [12.184, 3.183, 13.731], [1.265, 12.929, 13.753], [7.01, 5.242, 5.436], [5.307, 11.57, 13.41], [12.276, 2.94, 1.192], [7.756, 10.461, 6.863], [8.758, 10.1, 1.543], [2.752, 14.303, 6.58], [7.696, 12.527, 14.655], [1.726, 14.302, 9.255], [10.768, 11.996, 0.583], [8.89, 14.054, 7.11], [0.755, 14.388, 4.331], [13.674, 1.957, 10.495], [14.262, 8.587, 5.1], [14.02, 14.635, 7.478], [2.128, 15.231, 12.398], [0.909, 4.757, 4.031], [9.496, 3.186, 13.139], [7.766, 1.378, 10.365], [5.463, 13.321, 9.44], [4.013, 11.42, 2.902], [14.975, 2.304, 4.175], [13.144, 2.318, 6.303], [6.352, 12.88, 6.42], [1.264, 11.202, 2.203], [13.864, 5.041, 7.391], [12.715, 11.626, 2.561], [15.09, 5.417, 1.576], [7.703, 8.384, 12.932]]}}, "structure_as_vasp_had_left_it": {"cubic_cell_side_angstrom": 15.276, "positions_angstrom": {"Ge": [[11.144, 5.336, 6.69], [7.818, 14.213, 9.704], [2.465, 8.027, 9.248], [5.651, 6.385, 0.305], [5.217, 2.553, 1.088], [9.126, 7.016, 9.504], [7.416, 3.186, 4.075], [3.368, 6.49, 12.047], [10.508, 7.835, 13.076], [7.499, 4.089, 7.705], [6.629, 13.486, 1.711], [10.535, 15.072, 12.344]], "Te": [[4.509, 8.677, 10.782], [7.934, 6.306, 1.576], [4.09, 13.951, 1.872], [11.021, 6.645, 0.072], [3.815, 4.66, 9.98], [0.718, 7.135, 10.998], [5.095, 8.432, 4.263], [5.002, 8.867, 0.518], [12.066, 9.998, 12.752], [6.114, 1.9, 7.993], [2.182, 4.331, 14.391], [9.241, 12.931, 11.484], [10.786, 4.666, 4.149], [7.321, 11.652, 3.537], [1.79, 1.813, 6.842], [11.826, 15.249, 9.969], [6.103, 5.512, 13.123], [0.749, 8.026, 1.87], [3.691, 3.277, 5.587], [10.034, 3.639, 8.324], [11.516, 11.008, 8.837], [14.008, 12.841, 11.812], [4.067, 4.9, 1.763], [12.234, 7.599, 3.438], [13.851, 11.926, 7.649], [10.907, 6.03, 11.227], [11.846, 14.67, 5.112], [14.443, 9.128, 14.767], [1.542, 10.365, 8.487], [12.51, 14.086, 13.936], [7.873, 3.488, 1.41], [2.332, 8.834, 14.663], [11.23, 12.033, 4.614], [3.117, 6.122, 7.526], [13.596, 6.457, 14.24], [14.64, 14.576, 1.539], [8.724, 0.978, 13.872], [0.059, 11.678, 4.516], [8.433, 9.452, 10.371], [2.605, 1.242, 9.956], [5.191, 14.051, 12.232], [5.787, 8.354, 7.04], [6.74, 5.751, 9.613], [14.466, 7.746, 7.674], [9.678, 2.2, 4.819], [2.468, 7.604, 4.83], [4.632, 3.128, 13.436], [0.479, 4.019, 12.168], [2.474, 10.531, 12.164], [3.352, 11.217, 6.546], [0.823, 1.443, 0.683], [7.995, 0.231, 2.524], [11.787, 0.33, 1.447], [9.818, 8.838, 3.86], [14.996, 1.322, 12.946], [13.049, 9.17, 10.228], [10.44, 7.776, 7.335], [5.539, 1.359, 3.998], [12.105, 2.948, 13.3], [0.53, 12.164, 13.805], [6.852, 5.321, 5.444], [4.983, 11.598, 13.548], [12.276, 2.921, 0.836], [7.85, 10.176, 6.937], [8.709, 10.169, 1.471], [2.671, 14.122, 6.622], [7.508, 12.467, 14.773], [1.428, 14.107, 9.155], [10.726, 12.027, 0.439], [8.835, 13.98, 7.278], [0.635, 14.413, 4.262], [13.818, 1.858, 10.272], [14.534, 8.422, 4.961], [13.644, 14.696, 7.314], [2.403, 0.055, 12.535], [0.872, 4.572, 4.114], [9.428, 3.539, 12.909], [7.412, 1.458, 10.412], [5.404, 13.134, 9.544], [4.097, 11.351, 3.043], [14.524, 2.354, 3.925], [12.961, 2.29, 6.254], [6.402, 12.634, 6.618], [1.443, 11.065, 2.164], [13.7, 5.017, 7.304], [12.763, 11.564, 2.357], [15.055, 5.34, 1.51], [8.032, 8.645, 13.023]]}}, "notes_on_the_results": {"why_null": "Values of hse06_gap_between_levels_at_gamma_ev and refractive_index that aren't known to be sound are left out. Values of youngs_modulus_gpa, bulk_modulus_gpa and shear_modulus_gpa that aren't known to be sound are left out."}, "run_times": ["melt and quench on a learned NEP in LAMMPS, and an anneal on PET-MAD-S 1.6, 6 runs (100 atoms): 767 to 1,042 s each on 4 vCPUs (AMD EPYC, Intel Xeon).", "r²SCAN+rVV10 relaxation in our DFT code, 6 runs (100 atoms): 107 to 411 s each on 8 vCPUs (AMD EPYC, Intel Xeon).", "r²SCAN optical spectrum and HSE06 levels in our DFT code, 6 runs (100 atoms): 332 to 898 s each on 16 vCPUs (Intel Xeon)."]}